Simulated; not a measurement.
{"formula": "Hf4NbC4", "space_group": "I4/m", "property": "Bader charges", "method": {"name": "r²SCAN, with Bader's analysis of the density", "program": "our DFT code", "known_error": "In our tests on over 100 crystals, our DFT code's and VASP's mean charges of an element differed by 0.01 e in the median, and by about 0.3 e at most, in perchlorates, where our DFT code's match a calculation with all the electrons."}, "notes": ["A Bader charge is not an oxidation state: in a salt it's usually smaller, and in an alloy it also counts how the atoms share the space.", "Our own script averages the atoms' charges, and gives any maximum of the density on a bond between two like atoms of a non-metal or metalloid to those atoms.", "Electrons between the atoms, as in an electride, count as an atom's unless the density has a maximum there.", "The values leave out spin–orbit coupling."], "structure": {"cell": {"a": 7.261, "c": 4.625}, "sites": [["Hf", "8h", 0.1907, 0.3912, 0], ["Nb", "2a", 0, 0, 0], ["C", "8h", 0.0963, 0.7048, 0]], "relaxed_in": "r²SCAN", "starting_structure": "a calculated one from the Alexandria database"}, "values": {"mean_charges_e": {"Hf": 1.85, "Nb": 1.1, "C": -2.12}, "mean_basin_volumes_Å3": {"Hf": 12.6, "Nb": 17.0, "C": 13.7}}, "ground_state": {"method": "r²SCAN", "program": "our DFT code", "energy_above_hull_meV_per_atom": 70, "magnetic_order": "none"}, "run_times": {"this_property": ["Our DFT code, r²SCAN single point with Bader charges (9 atoms, 768 k-points): 30 s on 4 vCPUs (AMD EPYC)."]}}